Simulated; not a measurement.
{"formula": "CeAg2S3", "space_group": "Cmmm", "property": "Bader charges", "method": {"name": "r²SCAN, with Bader's analysis of the density", "program": "our DFT code", "known_error": "In our tests on over 100 crystals, our DFT code's and VASP's mean charges of an element differed by 0.01 e in the median, and by about 0.3 e at most, in perchlorates, where our DFT code's match a calculation with all the electrons."}, "notes": ["A Bader charge is not an oxidation state: in a salt it's usually smaller, and in an alloy it also counts how the atoms share the space.", "Our own script averages the atoms' charges, and gives any maximum of the density on a bond between two like atoms of a non-metal or metalloid to those atoms.", "The remaining notes are on the crystal's structure and ground state.", "r²SCAN leaves the 4f electron of trivalent Ce at the Fermi level, which can make an insulator a metal. A partly filled 4f shell has several states in r²SCAN, and a calculation can end in one that is up to 0.1 eV per atom above the lowest.", "r²SCAN puts Cu's and Ag's filled d levels too high, so such a compound's gap is typically 0.6 to 1.1 eV too narrow, and can close."], "structure": {"cell": {"a": 5.507, "b": 11.962, "c": 4.19}, "sites": [["Ag", "4i", 0, 0.1357, 0], ["Ce", "2c", 0.5, 0, 0.5], ["S", "2d", 0, 0, 0.5], ["S", "4i", 0, 0.3514, 0]], "relaxed_in": "r²SCAN", "starting_structure": "a calculated one, made by putting other elements into a structure from the Materials Project or the Crystallography Open Database and relaxing it with the learned potential PET-OMat"}, "values": {"mean_charges_e": {"Ag": 0.47, "Ce": 1.97, "S": -0.97}, "mean_basin_volumes_Å3": {"Ag": 20.5, "Ce": 18.6, "S": 26.1}}, "ground_state": {"method": "r²SCAN", "program": "our DFT code", "energy_above_hull_meV_per_atom": 25, "magnetic_order": "none"}, "run_times": {"this_property": ["Our DFT code, r²SCAN single point with Bader charges (6 atoms, 648 k-points): 39 s on 4 vCPUs (Intel Xeon)."]}}